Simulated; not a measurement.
{"formula": "La2Pt3Ge", "space_group": "Fmmm", "property": "electric field gradients and quadrupole couplings", "method": {"name": "r²SCAN", "program": "dft", "known_error": "These runs use's own PAW data, which differ from the ground state's."}, "notes": ["The gradients are for atoms at rest. Vzz is the tensor's principal value of largest size. A coupling is the size of eQVzz/h, for the isotope's tabulated quadrupole moment Q (Stone, IAEA, INDC(NDS)-0833, 2021). A site's number counts its element's sites in the structure's order.", "Spin–orbit coupling is left out, which can move the gradients at and beside Pt. In our tests it moved some heavy elements' by next to nothing, and Bi's in Bi₂Se₃ by over half."], "caution": "Some of these results are doubtful; see the notes after them.", "structure": {"cell": {"a": 8.141, "b": 8.791, "c": 15.346}, "sites": [["La", "8f", 0.25, 0.25, 0.25], ["La", "8g", 0.2428, 0, 0], ["Pt", "8i", 0, 0, 0.1734], ["Pt", "16m", 0, 0.242, 0.4141], ["Ge", "8i", 0, 0, 0.3346]], "relaxed_in": "r²SCAN", "starting_structure": "a calculated one from the Alexandria database"}, "values": {"sites": {"La1": {"Vzz_1e21_V_per_m2": -6.46, "asymmetry": 0.05, "isotope": "139La", "quadrupole_coupling_size_MHz": 32.2, "highest_NQR_line_MHz": 6.9}, "La2": {"Vzz_1e21_V_per_m2": -9.46, "asymmetry": 0.09, "isotope": "139La", "quadrupole_coupling_size_MHz": 47.1, "highest_NQR_line_MHz": 10.1}, "Pt1": {"Vzz_1e21_V_per_m2": 30.2, "asymmetry": 0.48, "Vzz_axis": "along a"}, "Pt2": {"Vzz_1e21_V_per_m2": 32.8, "asymmetry": 0.43, "Vzz_axis": "along a"}, "Ge": {"Vzz_1e21_V_per_m2": 6.19, "asymmetry": 0.23, "isotope": "73Ge", "quadrupole_coupling_size_MHz": 29.3, "highest_NQR_line_MHz": 4.87}}}, "ground_state": {"method": "r²SCAN", "program": "dft", "energy_above_hull_meV_per_atom": 33, "magnetic_order": "none"}, "notes_on_the_results": {"notes": ["By Löwdin's projections in the DFT code, Pt1's d orbitals hold 9.01 electrons, and dxy + dx²−y² − (dxz + dyz)/2 − dz² is −0.13, with z along the axis of Vzz; Pt2's d orbitals hold 9.02 electrons, and dxy + dx²−y² − (dxz + dyz)/2 − dz² is −0.13, with z along the axis of Vzz. These counts move charge from anions to cations, so they compare only between sites with like neighbours, and to about 0.03 electron. A positive imbalance makes Vzz more positive, but uneven p orbitals, which aren't counted, often outweigh it.", "The gradient at Pt1 and Pt2 is what is left of large parts that cancel.", "At La1, La2 and Ge, a coarser mesh of k-points may change the gradient by up to a quarter, or by 0.04 × 10²¹ V/m² where it is small.", "We haven't compared a gradient at Pt1 and Pt2 with measurement, so the known error doesn't cover it."]}, "run_times": {"this_property": ["r²SCAN single point with electric field gradients (12 atoms, 720 k-points): 3.5 min on 4 vCPUs (Intel Xeon).", "r²SCAN single point with electric field gradients on a coarser k-mesh as a check (12 atoms, 360 k-points): 63 s on 4 vCPUs (Intel Xeon).", "r²SCAN single point (12 atoms, 360 k-points): 40 s on 16 vCPUs (Intel Xeon).", "Together these used 29 vCPU-minutes."]}}